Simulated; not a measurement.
{"formula": "LaMgRu", "space_group": "P-62m", "property": "Bader charges", "method": {"name": "r²SCAN, with Bader's analysis of the density", "program": "our DFT code", "known_error": "In our tests on over 100 crystals, our DFT code's and VASP's mean charges of an element differed by 0.01 e in the median, and by about 0.3 e at most, in perchlorates, where our DFT code's match a calculation with all the electrons."}, "notes": ["Sites are numbered by element in the order of the structure's list, and are given only where an element's atoms differ by 0.05 e or more.", "A Bader charge is not an oxidation state: in a salt it's usually smaller, and in an alloy it also counts how the atoms share the space.", "Our own script averages the atoms' charges, and gives any maximum of the density on a bond between two like atoms of a non-metal or metalloid to those atoms.", "Electrons between the atoms, as in an electride, count as an atom's unless the density has a maximum there."], "structure": {"cell": {"a": 7.298, "c": 4.293}, "sites": [["La", "3f", 0.4174, 0, 0], ["Mg", "3g", 0.7635, 0, 0.5], ["Ru", "1a", 0, 0, 0], ["Ru", "2d", "1/3", "2/3", 0.5]], "relaxed_in": "r²SCAN", "starting_structure": "a calculated one from the Alexandria database"}, "values": {"mean_charges_e": {"La": 1.14, "Mg": 1.39, "Ru": -2.53}, "charges_of_unlike_sites_e": {"Ru1": -3.14, "Ru2": -2.22}, "mean_basin_volumes_Å3": {"La": 23.2, "Mg": 7.4, "Ru": 35.4}}, "ground_state": {"method": "r²SCAN", "program": "our DFT code", "energy_above_hull_meV_per_atom": 80, "magnetic_order": "none"}, "notes_on_the_results": {"notes": ["The remaining notes are on the crystal's structure and ground state.", "The crystal lies 80 meV per atom above another structure of this formula, one from OQMD in space group Cmce."]}, "run_times": {"this_property": ["Our DFT code, r²SCAN single point with Bader charges (9 atoms, 588 k-points): 99 s on 4 vCPUs (Intel Xeon)."]}}